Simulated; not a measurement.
{"formula": "Sr2PdSi3", "space_group": "P6/mmm", "property": "Bader charges", "method": {"name": "r²SCAN, with Bader's analysis of the density", "program": "our DFT code", "known_error": "In our tests on over 100 crystals, our DFT code's and VASP's mean charges of an element differed by 0.01 e in the median, and by about 0.3 e at most, in perchlorates, where our DFT code's match a calculation with all the electrons."}, "notes": ["Sites are numbered by element in the order of the structure's list, and are given only where an element's atoms differ by 0.05 e or more.", "A Bader charge is not an oxidation state: in a salt it's usually smaller, and in an alloy it also counts how the atoms share the space.", "Our own script averages the atoms' charges, and gives any maximum of the density on a bond between two like atoms of a non-metal or metalloid to those atoms.", "Electrons between the atoms, as in an electride, count as an atom's unless the density has a maximum there."], "structure": {"cell": {"a": 8.354, "c": 4.578}, "sites": [["Sr", "1a", 0, 0, 0], ["Sr", "3f", 0.5, 0, 0], ["Pd", "2d", "1/3", "2/3", 0.5], ["Si", "6m", 0.1651, 0.3302, 0.5]], "relaxed_in": "r²SCAN", "starting_structure": "a calculated one, made by putting other elements into a structure from the Materials Project or the Crystallography Open Database and relaxing it with the learned potential PET-OMat"}, "values": {"mean_charges_e": {"Sr": 1.39, "Pd": -1.05, "Si": -0.58}, "charges_of_unlike_sites_e": {"Sr1": 1.35, "Sr2": 1.41}, "mean_basin_volumes_Å3": {"Sr": 19.1, "Pd": 26.8, "Si": 24.5}}, "ground_state": {"method": "r²SCAN", "program": "our DFT code", "energy_above_hull_meV_per_atom": 0, "magnetic_order": "none"}, "run_times": {"this_property": ["Our DFT code, r²SCAN single point with Bader charges (12 atoms, 396 k-points): 21 s on 4 vCPUs (AMD EPYC)."]}}